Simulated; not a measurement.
{"formula": "Sr2InAlO5", "space_group": "Cmc2_1", "property": "spin–orbit splittings at the band edges", "method": {"name": "r²SCAN with spin–orbit coupling", "program": "dft", "known_error": "In our tests on 11 semiconductors with no atom heavier than tellurium, r²SCAN's split-off energies were typically 5% under the measured ones (in Carrier and Wei, arXiv:cond-mat/0403409), while its gaps are usually too narrow, and its spin splittings have had only one test against measurement (Sakano et al., arXiv:1205.3005)."}, "notes": ["The bands, and so the gap, were made self-consistent with spin–orbit coupling, with no atom moved.", "The remaining notes are on the crystal's structure and ground state.", "The gap in r²SCAN is typically 20 to 30% too narrow, by our tests."], "values": {"r²SCAN_gap_without_the_coupling_eV": 3.46, "r²SCAN_gap_with_the_coupling_eV": 3.46, "valence_top_at": "Γ", "conduction_bottom_at": "Γ", "valence_spin_splitting_meV": 0, "valence_spin_splitting_coefficient_α_eV_Å": "under 0.05", "conduction_spin_splitting_meV": 0, "conduction_spin_splitting_coefficient_α_eV_Å": "under 0.05"}, "structure": {"cell": {"a": 3.3, "b": 14.096, "c": 10.668}, "sites": [["Sr", "4a", 0, 0.1026, 0], ["Sr", "4a", 0, 0.137, 0.3526], ["In", "4a", 0, 0.2121, 0.6424], ["Al", "4a", 0, 0.4506, 0.2368], ["O", "4a", 0, 0.043, 0.6626], ["O", "4a", 0, 0.287, 0.0092], ["O", "4a", 0, 0.3243, 0.2738], ["O", "4a", 0, 0.3596, 0.6702], ["O", "4a", 0, 0.4971, 0.8843]], "relaxed_in": "r²SCAN", "starting_structure": "a calculated one from the Alexandria database"}, "ground_state": {"method": "r²SCAN", "program": "dft", "energy_above_hull_meV_per_atom": 66, "magnetic_order": "none"}, "notes_on_the_results": {"notes": ["Without the coupling, neither edge is a threefold level that lies clear of the other bands, so no split-off energy is given.", "Spins at the valence edge: the band's two branches lie within 1 meV of each other. Near Γ they have no splitting that is linear in k, or one with a coefficient under 0.05 eV Å. The fit gives about 0.013, which is too small to be resolved here.", "Spins at the conduction edge: the band's two branches lie within 1 meV of each other. Near Γ they have no splitting that is linear in k, or one with a coefficient under 0.05 eV Å."]}, "run_times": {"this_property": ["r²SCAN+SOC single point with band energies (18 atoms, 81 k-points, with a search for the band edges over many further k-points): 72 s on 16 vCPUs (AMD EPYC)."]}}